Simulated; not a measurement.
{"formula": "Li3YI6", "space_group": "C2", "property": "refractive index and optical absorption", "method": {"name": "r²SCAN+rVV10 by independent particles, moved to HSE06's gap, without excitons, local fields, phonons or spin–orbit coupling", "program": "dft", "known_error": "In our tests on 54 crystals with direct gaps over 1.2 eV, it missed the refractive index measured below the gap by 3% on average, while Abbe numbers were about a quarter too high, and absorption near the edge was often only half the measured."}, "notes": ["If p, d or f levels of I form a band edge, spin–orbit coupling mixes them, which can brighten a weak or forbidden transition, though not one that parity forbids, and can shrink the spread between polarisations.", "The onsets rest on HSE06's gap, which is too narrow in such halides, and leave out excitons, which lower a real edge and so take back part of that error. In our tests on five, that gap lay from 1.5 eV under the measured edge of absorption to 0.3 above it.", "Coordinates of k are in the reciprocal axes of the conventional cell.", "The remaining notes are on the crystal's structure and ground state.", "The gap of a halide in r²SCAN+rVV10 is typically 25 to 35% too narrow, by our tests.", "With spin–orbit coupling a gap in r²SCAN+rVV10 is usually too narrow, so it needn't be nearer the real one than the gap without."], "caution": "Some of these results are doubtful; see the notes after them.", "values": {"refractive_index_at_long_wavelengths": 2.03, "electronic_permittivity": 4.14, "refractive_index_at_589_nm": 2.11, "refractive_index_at_589_nm_by_polarisation": {"nearly perpendicular to the ab plane": 2.1, "at 5° from a": 2.11, "along b": 2.11}, "birefringence_at_long_wavelengths": 0.015, "birefringence_at_589_nm": 0.019, "abbe_number": 20, "onset_of_direct_absorption_at_1_per_μm_eV": 4.31, "onset_above_band_gap_eV": 0.25, "onset_of_direct_absorption_at_10_per_μm_eV": 4.45, "direct_absorption_at_589_nm_per_μm": 0, "efficiency_of_an_ideal_solar_cell_0.5_μm_thick_by_direct_absorption_percent": 0.0}, "structure": {"cell": {"a": 7.382, "b": 12.784, "c": 7.378, "beta": 109.32}, "sites": [["Li", "2a", 0, 0, 0], ["Li", "2a", 0, 0.3427, 0], ["Li", "2b", 0, 0.5134, 0.5], ["Y", "2a", 0, 0.6699, 0], ["I", "4c", 0.2446, 0.5015, 0.254], ["I", "4c", 0.2447, 0.166, 0.2462], ["I", "4c", 0.2513, 0.8383, 0.2441]], "relaxed_in": "r²SCAN+rVV10", "starting_structure": "a calculated one, made by putting other elements into a structure from the Materials Project or the Crystallography Open Database and relaxing it with the learned potential PET-OMat"}, "ground_state": {"method": "r²SCAN+rVV10", "program": "dft", "energy_above_hull_meV_per_atom": 2, "magnetic_order": "none"}, "notes_on_the_results": {"notes": ["Every transition is moved up by 0.60 eV, which makes the least direct gap 4.11 eV, as in HSE06. The band gap in HSE06 is 4.06 eV, and without phonons nothing is absorbed between the two.", "The transition across r²SCAN+rVV10's least direct gap, at the zone-boundary point k = (0, 1, 0), is weak: its Kane energy 2|p|²/m is 0.07 eV, as a mean over polarisations. The first transition at that point whose mean Kane energy is 1 eV or more lies 1.03 eV higher.", "Some polarisation reaches 1 per μm at 4.20 eV, and at 4.34 eV all of them do, a spread of 0.14 eV. The first polarisation lies at 44° from a and the last along b, 90° apart.", "Up to 11 eV, the mean ε₂, smoothed by 0.1 eV, has peaks of 4.8 at 5.2 eV and 8.0 at 7.5 eV.", "Spin–orbit coupling, which is left out, narrows the least direct gap by 0.16 eV, and may move the onsets by as much."]}, "run_times": {"this_property": ["HSE06 single point with band energies (10 atoms, 3×3×3 k-mesh, bands at 7 k-points): 33 s on 16 vCPUs (Intel Xeon).", "r²SCAN+rVV10 single point with independent-particle optics (10 atoms, 60 k-points, 30-point k-mesh for the optics, 123 bands, k·p interpolation between the k-points): 74 s on 4 vCPUs (AMD EPYC).", "r²SCAN+rVV10 single point with independent-particle optics (10 atoms, 60 k-points, 1 k-point for the optics, 33 empty bands): 60 s on 4 vCPUs (Intel Xeon).", "Together these used 18 vCPU-minutes."]}}